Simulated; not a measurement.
{"formula": "RbSbS2", "space_group": "P-1", "property": "Mössbauer parameters", "of": {"nucleus": "121Sb"}, "method": {"name": "r²SCAN+rVV10", "program": "dft", "known_error": "In our tests its isomer shifts missed 16 measured ones by 0.5 mm/s on average, and its quadrupole couplings missed 83 measured ones of various elements, three of them Sb's, by 10% in the median."}, "notes": ["The parameters are for atoms at rest. Velocities are for the γ ray of 37.13 keV. The coupling is eQVzz, for the ground level's tabulated quadrupole moment Q of −543 mb (Stone, IAEA, INDC(NDS)-0833, 2021). A site's number counts its element's sites in the structure's order.", "The isomer shift is against InSb, from the density at the nucleus by a straight line that is fitted to the measured shifts of 16 sites. In our tests that line put InSb itself at +0.47 mm/s, and not at zero. How well it ranks similar crystals hasn't been tested.", "Spin–orbit coupling is left out, which can move the gradients at and beside Sb. In our tests it moved some heavy elements' by next to nothing, and Bi's in Bi₂Se₃ by over half.", "The remaining notes are on the crystal's structure and ground state.", "A measured crystal that otherwise matches it is reported with a distortion to a lower symmetry, which the calculated one lacks.", "The gap in r²SCAN+rVV10 is typically 20 to 30% too narrow, by our tests."], "caution": "The crystal's structure or ground state is in some doubt; see the notes after the results.", "structure": {"cell": {"a": 6.449, "b": 6.466, "c": 12.098, "alpha": 101.12, "beta": 99.45, "gamma": 103.98}, "sites": [["Rb", "2i", 0.1703, 0.436, 0.3467], ["Rb", "2i", 0.2116, 0.8905, 0.078], ["Sb", "2i", 0.2848, 0.9875, 0.5871], ["Sb", "2i", 0.3054, 0.4164, 0.8462], ["S", "2i", 0.2614, 0.0236, 0.8179], ["S", "2i", 0.2918, 0.3752, 0.6239], ["S", "2i", 0.3053, 0.4224, 0.0921], ["S", "2i", 0.328, 0.983, 0.3666]], "relaxed_in": "r²SCAN+rVV10", "starting_structure": "a measured one from the Crystallography Open Database"}, "values": {"sites": {"Sb1": {"isomer_shift_mm_per_s": -3.87, "quadrupole_coupling_mm_per_s": 11.8, "Vzz_1e21_V_per_m2": -26.9, "asymmetry": 0.59, "Vzz_axis": "at 45° to its shortest bond (to S)"}, "Sb2": {"isomer_shift_mm_per_s": -3.44, "quadrupole_coupling_mm_per_s": 12.28, "Vzz_1e21_V_per_m2": -28.0, "asymmetry": 0.72, "Vzz_axis": "at 48° to its shortest bond (to S)"}}, "mean_isomer_shift_mm_per_s": -3.66}, "ground_state": {"method": "r²SCAN+rVV10", "program": "dft", "energy_above_hull_meV_per_atom": 0, "magnetic_order": "none"}, "notes_on_the_results": {"notes": ["By Löwdin's projections, Sb1's valence shell holds 1.77 s and 2.51 p electrons, of which the p orbital along the axis of Vzz holds 1.01 electrons, and the two across it 0.75 each on average; Sb2's valence shell holds 1.75 s and 2.55 p electrons, of which the p orbital along the axis of Vzz holds 1.04 electrons, and the two across it 0.75 each on average. These counts move charge from anions to cations, so they compare only between sites with like neighbours, and to about 0.03 electron. In our tests such counts followed large changes of a gradient, but not always those of about 10%. In a few test crystals an s electron was worth about −19 mm/s of shift, and a p electron +1.", "The remaining notes are on the crystal's structure and ground state.", "The crystal's relaxation began in space group P1 with 16 atoms in the primitive cell, and ended within 0.03 Å of the higher symmetry of space group P-1.", "Only estimates put some other structures of this formula higher, so one may still be lower. They rest partly on a stored DFT result in the DFT code's r²SCAN, shifted by a fit to the scale of the DFT code's r²SCAN+rVV10, and partly on a structure that a learned potential relaxed, and DFT didn't."]}, "run_times": {"this_property": ["r²SCAN+rVV10 single point with electric field gradients (16 atoms, 100 k-points): 31 s on 16 vCPUs (AMD EPYC).", "r²SCAN+rVV10 single point (16 atoms, 100 k-points): 32 s on 16 vCPUs (AMD EPYC).", "Together these used 17 vCPU-minutes."]}}